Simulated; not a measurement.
{"material": "PdGa₅ on 3C-SiC(001)", "family": "contacts to silicon carbide", "design": {"semiconductor": "3C-SiC", "face": "(001)", "contact": "PdGa5"}, "name": "PdGa₅ on 3C-SiC(001)", "semiconductor": "3C-SiC", "semiconductor_face": "(001)", "contact": "PdGa5", "contact_structure": "relaxed from COD 1522867", "contact_space_group": "I4/mcm", "spin": "none, so any magnetic order is left out", "terminating_element": null, "segregated_element": null, "method": "Periodic cells of alternating semiconductor and contact, each with two interfaces and its own orientation of the contact, which takes the strain. The learned potential PET-MAD chose each cell's endings and arrangement. Our DFT code then relaxed all but the semiconductor's middle in r²SCAN (PAW, 480 eV). A barrier joins r²SCAN's Fermi level to the bulk's HSE06 band edges through the electrostatic potential in that middle, with spin–orbit coupling in the valence edge. It and the interface energy are means of the cell's two interfaces. The interface energy is against the bulk semiconductor and the strained contact, whose strain energy is the learned potential's, at the chemical potentials given, which are in the middle of any range that is left free, and against the pure element for any added atoms. That with no reservoir has each cell at the potentials that favour it least, of those that the two crystals allow. A relaxation has settled once its forces are under 0.12 eV/Å and the next step promises under 0.03 eV, or once they are under 0.35 eV/Å and two steps have gained under 0.03 eV.", "check_against_measurements": {"summary": "This method failed its comparison with measurements on such contacts. Against 8 published barriers of cleanly laid or reacted contacts on bare 6H-SiC, it was 0.39 eV off (root mean square), and 0.18 eV too high on average. Seven more, on oxygen-covered 3C-SiC, were 0.71 eV too low. Over all 15, the difference between two contacts was 0.51 eV off, which is worse than the 0.41 eV of predicting none, and had the right sign in only 12 of 23 pairs that differ by 0.2 eV or more. Most compounds, and interface energies, are unchecked. The calculated gaps are 0.11 to 0.14 eV under the measured ones in Hara's thesis (Kyoto University). So these values are this method's, and aren't known to be a real contact's.", "properties": {}}, "notes": ["every interface is clean and at 0 K; the search lets the outer 3 to 4 Å of each crystal mix, which for a reactive metal can take up most or all of the contact, as that may be only 11 Å thick", "the search is short and can miss the lowest arrangement, and the barriers have no image lowering or band bending", "the k-mesh is shifted to leave out the zone's centre, so states at a band's very edge aren't sampled; a negative barrier means that the Fermi level lies in the band, and its size is rough", "VASP supplied the band edges' small steps from the k-mesh to the true extrema, and the spin–orbit shift"], "electron_barrier_eV": 0.59, "hole_barrier_eV": 1.64, "hse06_band_gap_eV": 2.22, "interface_energy_J_per_m2": 0.95, "interface_energy_with_no_reservoir_J_per_m2": 1.8, "values_are": "means over the cells", "cells_without_a_result": 0, "barrier_standard_error_eV": 0.16, "barrier_standard_error_is": "from the 0.27 eV by which such a contact's cells usually scatter", "chemical_potentials_against_the_elements_eV": {"Si": -0.36, "C": -0.36, "Pd": -0.66, "Ga": -0.13}, "cells": [{"contact_face": "(001)", "contact_strains_percent": [7.0, 7.0], "area_angstrom2": 47.4, "formula": "C50Ga30Pd12Si55", "electron_barrier_eV": 0.75, "hole_barrier_eV": 1.47, "interface_energy_J_per_m2": 0.59, "k_mesh": [4, 4, 1], "largest_force_eV_per_angstrom": 0.06, "relaxation_settled": true, "thickest_mixed_layer_angstrom": 0.0, "contact_atoms": 42, "contact_atoms_over_3.6_angstrom_from_the_semiconductors": 27, "structure_from_the_learned_potential": {"lattice_angstrom": [[3.079, 6.157, 0.0], [-6.157, 3.079, 0.0], [4.47, 1.389, 39.422]], "species": ["Ga", "Ga", "Ga", "Ga", "Ga", "Ga", "Pd", "Pd", "Pd", "Pd", "Si", "Si", "Si", "Si", "Si", "C", "C", "C", "C", "C", "Si", "Si", "Si", "Si", "Si", "C", "C", "C", "C", "C", "Si", "Si", "Si", "Si", "Si", "C", "C", "C", "C", "C", "Si", "Si", "Si", "Si", "Si", "C", "C", "C", "C", "C", "Si", "Si", "Si", "Si", "Si", "C", "C", "C", "C", "C", "Si", "Si", "Si", "Si", "Si", "C", "C", "C", "C", "C", "Si", "Si", "Si", "Si", "Si", "C", "C", "C", "C", "C", "Si", "Si", "Si", "Si", "Si", "C", "C", "C", "C", "C", "Si", "Si", "Si", "Si", "Si", "C", "C", "C", "C", "C", "Si", "Si", "Si", "Si", "Si", "C", "C", "C", "C", "C", "Si", "Si", "Si", "Si", "Si", "Pd", "Pd", "Ga", "Pd", "Pd", "Ga", "Ga", "Ga", "Ga", "Ga", "Ga", "Ga", "Ga", "Ga", "Pd", "Pd", "Ga", "Ga", "Ga", "Ga", "Ga", "Ga", "Ga", "Ga", "Ga", "Ga", "Pd", "Pd", "Ga", "Ga", "Ga", "Ga"], "cartesian_positions_angstrom": [[-4.416, 2.923, -14.077], [1.394, 6.157, -13.746], [1.505, 3.143, -13.646], [-1.612, 6.119, -13.641], [-1.41, 2.998, -13.583], [0.154, 1.235, -12.213], [-3.109, 4.558, -12.257], [-3.138, 1.568, -12.233], [-3.087, 7.772, -12.248], [-0.02, 4.692, -12.185], [-1.614, 1.541, -10.365], [-1.56, 4.621, -10.365], [1.542, 4.631, -10.372], [-1.561, 7.71, -10.368], [-4.49, 4.619, -10.3], [-1.537, 3.076, -9.27], [-1.549, 6.167, -9.265], [1.538, 6.165, -9.263], [1.543, 3.094, -9.262], [-4.613, 3.076, -9.241], [-0.006, 6.16, -8.178], [-0.0, 3.082, -8.18], [-0.003, 0.009, -8.171], [-3.074, 6.169, -8.166], [-3.07, 3.075, -8.162], [-0.001, 4.62, -7.09], [-3.076, 4.623, -7.085], [0.001, 1.546, -7.086], [-3.081, 7.705, -7.082], [0.001, 7.694, -7.08], [-4.616, 4.621, -5.991], [1.537, 4.62, -5.991], [-1.537, 4.62, -5.99], [-1.54, 7.699, -5.988], [-1.537, 1.54, -5.989], [-4.618, 3.082, -4.902], [1.538, 3.081, -4.902], [1.539, 6.158, -4.902], [-1.54, 3.081, -4.902], [-1.54, 6.159, -4.901], [0.0, 6.157, -3.81], [-3.079, 3.079, -3.81], [-3.079, 6.157, -3.81], [0.0, 0.0, -3.81], [0.0, 3.079, -3.81], [-3.079, 1.539, -2.721], [-3.079, 4.618, -2.721], [-3.079, 7.696, -2.721], [0.0, 1.539, -2.721], [0.0, 4.618, -2.721], [1.539, 4.618, -1.633], [-1.539, 1.539, -1.633], [-1.539, 4.618, -1.633], [-1.539, 7.696, -1.633], [-4.618, 4.618, -1.633], [1.539, 6.157, -0.544], [-1.539, 3.079, -0.544], [-1.539, 6.157, -0.544], [-4.618, 3.079, -0.544], [1.539, 3.079, -0.544], [-3.079, 6.157, 0.544], [0.0, 0.0, 0.544], [0.0, 3.079, 0.544], [0.0, 6.157, 0.544], [-3.079, 3.079, 0.544], [-3.079, 7.696, 1.633], [0.0, 1.539, 1.633], [0.0, 4.618, 1.633], [-3.079, 1.539, 1.633], [-3.079, 4.618, 1.633], [-1.539, 4.618, 2.721], [-1.539, 7.696, 2.721], [-4.618, 4.618, 2.721], [1.539, 4.618, 2.721], [-1.539, 1.539, 2.721], [-1.539, 6.157, 3.81], [-4.618, 3.079, 3.81], [1.539, 3.079, 3.81], [1.539, 6.157, 3.81], [-1.539, 3.079, 3.81], [0.001, 3.077, 4.898], [0.0, 6.155, 4.898], [-3.078, 3.076, 4.898], [-3.078, 6.156, 4.898], [0.0, -0.002, 4.898], [0.0, 1.538, 5.989], [0.001, 4.615, 5.99], [-3.079, 4.615, 5.989], [-0.0, 7.694, 5.99], [-3.079, 7.695, 5.991], [-1.539, 4.614, 7.076], [-1.539, 1.534, 7.077], [1.54, 4.613, 7.079], [-4.617, 4.612, 7.078], [-1.539, 7.694, 7.078], [-1.546, 3.073, 8.169], [-1.534, 6.154, 8.17], [1.544, 6.152, 8.175], [1.539, 3.072, 8.173], [-4.619, 3.075, 8.177], [-0.008, 3.066, 9.251], [-3.072, 6.149, 9.253], [0.005, 6.154, 9.258], [-3.08, 3.079, 9.266], [3.08, 6.152, 9.269], [-0.007, 4.608, 10.33], [0.003, 7.691, 10.349], [-3.067, 7.686, 10.352], [-3.074, 4.623, 10.351], [-0.005, 1.531, 10.358], [1.537, 4.486, 11.39], [-1.528, 7.684, 11.461], [-1.531, 4.632, 11.455], [-4.617, 4.638, 11.454], [-1.542, 1.605, 11.452], [-4.537, 3.09, 13.264], [-1.472, 6.156, 13.334], [1.21, 6.007, 13.306], [-1.526, 3.129, 13.318], [1.466, 3.111, 13.345], [-0.091, 1.395, 14.638], [-3.126, 4.686, 14.728], [-3.024, 7.73, 14.717], [-3.098, 1.685, 14.858], [-0.169, 4.404, 15.16], [-2.619, 4.541, 17.156], [-0.052, 1.832, 17.097], [0.13, 7.004, 17.174], [-3.6, 7.46, 17.116], [-0.015, 4.447, 17.753], [-4.632, 2.916, 17.922], [-1.895, 2.727, 18.921], [-4.434, 5.531, 18.945], [-1.73, 6.423, 18.926], [2.047, 6.178, 18.97], [-4.357, 2.795, 20.247], [0.092, 4.417, 20.253], [2.031, 6.178, 21.564], [-1.7, 6.423, 21.546], [-4.406, 5.546, 21.559], [-1.911, 2.734, 21.574], [-4.607, 2.962, 22.571], [0.016, 4.467, 22.754], [-3.512, 7.463, 23.374], [0.094, 7.043, 23.374], [-0.059, 1.854, 23.36], [-2.541, 4.567, 23.358]]}, "structure_relaxed_in_r2scan": {"lattice_angstrom": [[3.079, 6.157, 0.0], [-6.157, 3.079, 0.0], [4.508, 1.44, 39.625]], "species": ["Ga", "Ga", "Ga", "Ga", "Ga", "Ga", "Pd", "Pd", "Pd", "Pd", "Si", "Si", "Si", "Si", "Si", "C", "C", "C", "C", "C", "Si", "Si", "Si", "Si", "Si", "C", "C", "C", "C", "C", "Si", "Si", "Si", "Si", "Si", "C", "C", "C", "C", "C", "Si", "Si", "Si", "Si", "Si", "C", "C", "C", "C", "C", "Si", "Si", "Si", "Si", "Si", "C", "C", "C", "C", "C", "Si", "Si", "Si", "Si", "Si", "C", "C", "C", "C", "C", "Si", "Si", "Si", "Si", "Si", "C", "C", "C", "C", "C", "Si", "Si", "Si", "Si", "Si", "C", "C", "C", "C", "C", "Si", "Si", "Si", "Si", "Si", "C", "C", "C", "C", "C", "Si", "Si", "Si", "Si", "Si", "C", "C", "C", "C", "C", "Si", "Si", "Si", "Si", "Si", "Pd", "Pd", "Ga", "Pd", "Pd", "Ga", "Ga", "Ga", "Ga", "Ga", "Ga", "Ga", "Ga", "Ga", "Pd", "Pd", "Ga", "Ga", "Ga", "Ga", "Ga", "Ga", "Ga", "Ga", "Ga", "Ga", "Pd", "Pd", "Ga", "Ga", "Ga", "Ga"], "cartesian_positions_angstrom": [[-4.453, 2.91, -14.072], [1.364, 6.137, -13.691], [1.575, 3.134, -13.64], [-1.601, 6.122, -13.555], [-1.456, 3.045, -13.614], [0.132, 1.303, -12.224], [-3.127, 4.558, -12.24], [-3.12, 1.587, -12.225], [-3.075, 7.839, -12.257], [-0.01, 4.592, -12.203], [-1.637, 1.54, -10.332], [-1.549, 4.619, -10.362], [1.56, 4.625, -10.373], [-1.573, 7.707, -10.36], [-4.479, 4.608, -10.281], [-1.536, 3.077, -9.26], [-1.546, 6.162, -9.265], [1.54, 6.158, -9.262], [1.543, 3.086, -9.261], [-4.618, 3.072, -9.234], [-0.006, 6.156, -8.178], [0.001, 3.076, -8.176], [-0.005, 0.006, -8.166], [-3.072, 6.164, -8.167], [-3.074, 3.072, -8.156], [-0.001, 4.617, -7.085], [-3.076, 4.619, -7.078], [0.0, 1.543, -7.077], [-3.081, 7.7, -7.077], [0.001, 7.691, -7.075], [-4.617, 4.619, -5.988], [1.537, 4.618, -5.99], [-1.537, 4.618, -5.989], [-1.54, 7.696, -5.988], [-1.538, 1.539, -5.986], [-4.618, 3.079, -4.9], [1.539, 3.079, -4.899], [1.539, 6.156, -4.899], [-1.539, 3.079, -4.899], [-1.539, 6.157, -4.899], [0.0, 6.157, -3.81], [-3.079, 3.079, -3.81], [-3.079, 6.157, -3.81], [0.0, 0.0, -3.81], [0.0, 3.079, -3.81], [-3.079, 1.539, -2.721], [-3.079, 4.618, -2.721], [-3.079, 7.696, -2.721], [0.0, 1.539, -2.721], [0.0, 4.618, -2.721], [1.539, 4.618, -1.633], [-1.539, 1.539, -1.633], [-1.539, 4.618, -1.633], [-1.539, 7.696, -1.633], [-4.618, 4.618, -1.633], [1.539, 6.157, -0.544], [-1.539, 3.079, -0.544], [-1.539, 6.157, -0.544], [-4.618, 3.079, -0.544], [1.539, 3.079, -0.544], [-3.079, 6.157, 0.544], [0.0, 0.0, 0.544], [0.0, 3.079, 0.544], [0.0, 6.157, 0.544], [-3.079, 3.079, 0.544], [-3.079, 7.696, 1.633], [0.0, 1.539, 1.633], [0.0, 4.618, 1.633], [-3.079, 1.539, 1.633], [-3.079, 4.618, 1.633], [-1.539, 4.618, 2.721], [-1.539, 7.696, 2.721], [-4.618, 4.618, 2.721], [1.539, 4.618, 2.721], [-1.539, 1.539, 2.721], [-1.539, 6.157, 3.81], [-4.618, 3.079, 3.81], [1.539, 3.079, 3.81], [1.539, 6.157, 3.81], [-1.539, 3.079, 3.81], [0.0, 3.076, 4.897], [-0.0, 6.155, 4.896], [-3.078, 3.076, 4.897], [-3.078, 6.155, 4.897], [0.0, -0.002, 4.897], [0.0, 1.537, 5.984], [0.001, 4.615, 5.984], [-3.078, 4.615, 5.984], [-0.001, 7.694, 5.984], [-3.077, 7.694, 5.984], [-1.538, 4.615, 7.07], [-1.54, 1.535, 7.07], [1.541, 4.614, 7.071], [-4.617, 4.612, 7.072], [-1.539, 7.695, 7.073], [-1.544, 3.074, 8.156], [-1.535, 6.155, 8.158], [1.544, 6.153, 8.158], [1.542, 3.072, 8.159], [-4.619, 3.075, 8.166], [-0.005, 3.067, 9.236], [-3.071, 6.145, 9.246], [0.008, 6.156, 9.245], [-3.08, 3.078, 9.256], [3.076, 6.151, 9.257], [-0.004, 4.611, 10.31], [0.001, 7.689, 10.337], [-3.069, 7.687, 10.338], [-3.074, 4.618, 10.341], [-0.001, 1.529, 10.34], [1.532, 4.466, 11.357], [-1.531, 7.671, 11.448], [-1.527, 4.642, 11.431], [-4.615, 4.621, 11.44], [-1.541, 1.639, 11.409], [-4.617, 3.079, 13.28], [-1.408, 6.142, 13.325], [1.27, 6.006, 13.289], [-1.493, 3.119, 13.298], [1.481, 3.118, 13.319], [-0.051, 1.426, 14.64], [-3.11, 4.667, 14.646], [-3.02, 7.658, 14.69], [-3.088, 1.695, 14.772], [-0.184, 4.441, 15.139], [-2.658, 4.537, 17.115], [-0.084, 1.833, 17.108], [0.137, 7.078, 17.156], [-3.592, 7.508, 17.112], [-0.033, 4.47, 17.826], [-4.66, 2.95, 18.032], [-1.88, 2.752, 18.994], [-4.434, 5.564, 18.997], [-1.756, 6.423, 18.943], [2.033, 6.207, 19.053], [-4.292, 2.716, 20.348], [0.08, 4.498, 20.34], [2.006, 6.227, 21.714], [-1.715, 6.423, 21.651], [-4.44, 5.577, 21.658], [-1.897, 2.751, 21.739], [-4.646, 3.018, 22.659], [0.005, 4.465, 22.855], [-3.498, 7.451, 23.527], [0.052, 7.078, 23.561], [-0.053, 1.868, 23.601], [-2.6, 4.612, 23.554]]}}, {"contact_face": "(001)", "contact_strains_percent": [-4.3, -4.3], "area_angstrom2": 37.9, "formula": "C36Ga24Pd8Si40", "electron_barrier_eV": 0.68, "hole_barrier_eV": 1.54, "interface_energy_J_per_m2": 1.05, "rough_electron_barriers_at_the_semiconductors_upper_and_lower_faces_from_the_field_in_its_middle_eV": [0.82, 0.53], "k_mesh": [4, 4, 1], "largest_force_eV_per_angstrom": 0.1, "relaxation_settled": true, "thickest_mixed_layer_angstrom": 0.0, "contact_atoms": 32, "contact_atoms_over_3.6_angstrom_from_the_semiconductors": 23, "structure_from_the_learned_potential": {"lattice_angstrom": [[6.157, 0.0, 0.0], [0.0, 6.157, 0.0], [1.482, -0.1, 35.775]], "species": ["Ga", "Ga", "Ga", "Ga", "Ga", "Ga", "Pd", "Pd", "Pd", "Si", "Si", "Si", "Si", "C", "C", "C", "C", "Si", "Si", "Si", "Si", "C", "C", "C", "C", "Si", "Si", "Si", "Si", "C", "C", "C", "C", "Si", "Si", "Si", "Si", "C", "C", "C", "C", "Si", "Si", "Si", "Si", "C", "C", "C", "C", "Si", "Si", "Si", "Si", "C", "C", "C", "C", "Si", "Si", "Si", "Si", "C", "C", "C", "C", "Si", "Si", "Si", "Si", "C", "C", "C", "C", "Si", "Si", "Si", "Si", "C", "C", "C", "C", "Si", "Si", "Si", "Si", "Ga", "Ga", "Ga", "Ga", "Pd", "Pd", "Pd", "Ga", "Ga", "Ga", "Ga", "Ga", "Ga", "Ga", "Ga", "Ga", "Ga", "Pd", "Pd", "Ga", "Ga", "Ga", "Ga"], "cartesian_positions_angstrom": [[3.088, 4.486, -15.018], [1.525, 0.183, -13.82], [4.593, 0.233, -13.806], [4.818, 3.045, -13.692], [1.417, 2.986, -13.696], [0.006, 4.801, -12.154], [6.16, 1.435, -12.174], [3.089, 4.647, -12.366], [3.082, 1.603, -12.225], [1.563, 1.539, -10.364], [4.474, 4.625, -10.339], [4.597, 1.539, -10.363], [1.691, 4.624, -10.34], [4.613, 3.08, -9.27], [1.543, 3.081, -9.269], [4.607, 6.164, -9.258], [1.549, 0.005, -9.259], [3.079, 3.078, -8.165], [3.078, 0.009, -8.157], [6.157, 3.088, -8.185], [0.0, -0.0, -8.183], [3.078, 4.62, -7.082], [3.078, 1.545, -7.077], [6.156, 1.545, -7.097], [-0.001, 4.621, -7.09], [1.537, 4.619, -5.99], [4.619, 4.619, -5.99], [1.535, 1.542, -5.99], [4.622, 1.542, -5.99], [1.538, 0.002, -4.903], [1.537, 3.08, -4.902], [4.618, 0.001, -4.903], [4.619, 3.08, -4.902], [3.079, 3.079, -3.81], [3.079, 0.0, -3.81], [6.157, 3.079, -3.81], [6.157, 0.0, -3.81], [3.079, 4.618, -2.721], [3.079, 1.539, -2.721], [6.157, 4.618, -2.721], [6.157, 1.539, -2.721], [4.618, 1.539, -1.633], [4.618, 4.618, -1.633], [1.539, 1.539, -1.633], [1.539, 4.618, -1.633], [4.618, 3.079, -0.544], [4.618, 0.0, -0.544], [1.539, 3.079, -0.544], [1.539, 0.0, -0.544], [0.0, 0.0, 0.544], [0.0, 3.079, 0.544], [3.079, 0.0, 0.544], [3.079, 3.079, 0.544], [0.0, 1.539, 1.633], [0.0, 4.618, 1.633], [3.079, 1.539, 1.633], [3.079, 4.618, 1.633], [1.539, 4.618, 2.721], [1.539, 1.539, 2.721], [4.618, 4.618, 2.721], [4.618, 1.539, 2.721], [1.539, 0.0, 3.81], [1.539, 3.079, 3.81], [4.618, 0.0, 3.81], [4.618, 3.079, 3.81], [3.077, 3.068, 4.899], [3.077, 0.006, 4.899], [6.16, 3.068, 4.899], [6.159, 0.006, 4.899], [3.074, 4.616, 5.971], [0.003, 4.616, 5.971], [0.003, 1.537, 6.013], [3.074, 1.537, 6.012], [4.617, 4.614, 7.041], [1.539, 4.614, 7.055], [4.618, 1.534, 7.113], [1.54, 1.536, 7.125], [4.616, 6.143, 8.161], [4.616, 3.083, 8.162], [1.54, 3.083, 8.189], [1.541, 6.146, 8.188], [3.09, 5.801, 9.215], [6.145, 3.423, 9.207], [6.148, 5.808, 9.21], [3.09, 3.42, 9.216], [3.276, 0.213, 11.553], [5.987, 0.157, 11.567], [6.101, 2.942, 11.558], [3.192, 2.872, 11.567], [1.602, 4.687, 12.496], [4.589, 4.556, 13.067], [1.514, 1.48, 13.101], [5.316, 2.227, 14.042], [3.578, 0.459, 14.387], [2.515, 3.512, 14.453], [0.427, 5.555, 14.466], [4.65, 4.309, 15.723], [1.248, 1.558, 15.69], [3.584, 0.461, 17.052], [0.576, 5.4, 17.191], [2.375, 3.652, 17.184], [5.352, 2.284, 17.328], [1.469, 1.453, 18.185], [4.544, 4.544, 18.279], [3.5, 2.221, 19.512], [2.339, 5.607, 19.547], [5.593, 0.53, 19.483], [0.738, 3.498, 19.578]]}, "structure_relaxed_in_r2scan": {"lattice_angstrom": [[6.157, 0.0, 0.0], [0.0, 6.157, 0.0], [1.506, -0.096, 35.745]], "species": ["Ga", "Ga", "Ga", "Ga", "Ga", "Ga", "Pd", "Pd", "Pd", "Si", "Si", "Si", "Si", "C", "C", "C", "C", "Si", "Si", "Si", "Si", "C", "C", "C", "C", "Si", "Si", "Si", "Si", "C", "C", "C", "C", "Si", "Si", "Si", "Si", "C", "C", "C", "C", "Si", "Si", "Si", "Si", "C", "C", "C", "C", "Si", "Si", "Si", "Si", "C", "C", "C", "C", "Si", "Si", "Si", "Si", "C", "C", "C", "C", "Si", "Si", "Si", "Si", "C", "C", "C", "C", "Si", "Si", "Si", "Si", "C", "C", "C", "C", "Si", "Si", "Si", "Si", "Ga", "Ga", "Ga", "Ga", "Pd", "Pd", "Pd", "Ga", "Ga", "Ga", "Ga", "Ga", "Ga", "Ga", "Ga", "Ga", "Ga", "Pd", "Pd", "Ga", "Ga", "Ga", "Ga"], "cartesian_positions_angstrom": [[3.12, 4.469, -14.998], [1.571, 0.281, -13.87], [4.581, 0.294, -13.832], [4.817, 3.048, -13.588], [1.361, 3.023, -13.636], [0.02, 4.898, -12.256], [6.167, 1.372, -12.18], [3.063, 4.629, -12.327], [3.071, 1.608, -12.2], [1.563, 1.53, -10.356], [4.546, 4.617, -10.373], [4.594, 1.53, -10.363], [1.612, 4.617, -10.36], [4.623, 3.084, -9.281], [1.537, 3.083, -9.274], [4.612, 6.144, -9.268], [1.547, -0.011, -9.263], [3.08, 3.078, -8.18], [3.08, -0.006, -8.17], [6.158, 3.09, -8.186], [-0.001, -0.011, -8.186], [3.08, 4.613, -7.081], [3.08, 1.539, -7.089], [6.157, 1.54, -7.1], [0.0, 4.618, -7.082], [1.539, 4.615, -5.993], [4.62, 4.616, -5.992], [1.538, 1.54, -5.998], [4.621, 1.539, -5.996], [1.539, 0.0, -4.904], [1.538, 3.077, -4.902], [4.618, -0.0, -4.903], [4.619, 3.077, -4.901], [3.079, 3.079, -3.81], [3.079, 0.0, -3.81], [6.157, 3.079, -3.81], [6.157, 0.0, -3.81], [3.079, 4.618, -2.721], [3.079, 1.539, -2.721], [6.157, 4.618, -2.721], [6.157, 1.539, -2.721], [4.618, 1.539, -1.633], [4.618, 4.618, -1.633], [1.539, 1.539, -1.633], [1.539, 4.618, -1.633], [4.618, 3.079, -0.544], [4.618, 0.0, -0.544], [1.539, 3.079, -0.544], [1.539, 0.0, -0.544], [0.0, 0.0, 0.544], [0.0, 3.079, 0.544], [3.079, 0.0, 0.544], [3.079, 3.079, 0.544], [0.0, 1.539, 1.633], [0.0, 4.618, 1.633], [3.079, 1.539, 1.633], [3.079, 4.618, 1.633], [1.539, 4.618, 2.721], [1.539, 1.539, 2.721], [4.618, 4.618, 2.721], [4.618, 1.539, 2.721], [1.539, 0.0, 3.81], [1.539, 3.079, 3.81], [4.618, 0.0, 3.81], [4.618, 3.079, 3.81], [3.076, 3.068, 4.904], [3.076, 0.007, 4.904], [6.159, 3.068, 4.905], [6.159, 0.007, 4.904], [3.074, 4.616, 5.976], [0.002, 4.616, 5.976], [0.004, 1.536, 6.016], [3.072, 1.537, 6.015], [4.615, 4.615, 7.054], [1.538, 4.616, 7.066], [4.616, 1.533, 7.115], [1.538, 1.535, 7.139], [4.614, 6.148, 8.168], [4.616, 3.077, 8.161], [1.537, 3.086, 8.198], [1.537, 6.143, 8.203], [3.088, 5.817, 9.234], [6.139, 3.408, 9.221], [6.141, 5.823, 9.232], [3.092, 3.399, 9.227], [3.263, 0.196, 11.581], [5.922, 0.199, 11.58], [5.977, 2.857, 11.546], [3.256, 2.826, 11.57], [1.527, 4.614, 12.412], [4.572, 4.577, 13.079], [1.522, 1.499, 13.078], [5.363, 2.286, 14.07], [3.619, 0.498, 14.354], [2.506, 3.555, 14.437], [0.437, 5.56, 14.435], [4.635, 4.376, 15.698], [1.333, 1.532, 15.649], [3.603, 0.486, 17.055], [0.585, 5.423, 17.166], [2.412, 3.66, 17.167], [5.377, 2.303, 17.202], [1.485, 1.485, 18.154], [4.572, 4.557, 18.257], [3.478, 2.192, 19.604], [2.363, 5.608, 19.506], [5.592, 0.597, 19.452], [0.79, 3.488, 19.623]]}}, {"contact_face": "(110)", "contact_strains_percent": [7.0, -1.8], "area_angstrom2": 47.4, "formula": "C50Ga32Pd11Si55", "electron_barrier_eV": 0.33, "hole_barrier_eV": 1.89, "interface_energy_J_per_m2": 1.21, "k_mesh": [4, 4, 1], "largest_force_eV_per_angstrom": 0.102, "relaxation_settled": true, "thickest_mixed_layer_angstrom": 0.0, "contact_atoms": 43, "contact_atoms_over_3.6_angstrom_from_the_semiconductors": 30, "structure_from_the_learned_potential": {"lattice_angstrom": [[3.079, 6.157, 0.0], [-6.157, 3.079, 0.0], [-0.016, 3.384, 39.515]], "species": ["Ga", "Ga", "Ga", "Pd", "Ga", "Ga", "Ga", "Ga", "Pd", "Pd", "Pd", "Ga", "Si", "Si", "Si", "Si", "Si", "C", "C", "C", "C", "C", "Si", "Si", "Si", "Si", "Si", "C", "C", "C", "C", "C", "Si", "Si", "Si", "Si", "Si", "C", "C", "C", "C", "C", "Si", "Si", "Si", "Si", "Si", "C", "C", "C", "C", "C", "Si", "Si", "Si", "Si", "Si", "C", "C", "C", "C", "C", "Si", "Si", "Si", "Si", "Si", "C", "C", "C", "C", "C", "Si", "Si", "Si", "Si", "Si", "C", "C", "C", "C", "C", "Si", "Si", "Si", "Si", "Si", "C", "C", "C", "C", "C", "Si", "Si", "Si", "Si", "Si", "C", "C", "C", "C", "C", "Si", "Si", "Si", "Si", "Si", "C", "C", "C", "C", "C", "Si", "Si", "Si", "Si", "Si", "Ga", "Ga", "Pd", "Pd", "Ga", "Pd", "Ga", "Ga", "Ga", "Ga", "Ga", "Ga", "Ga", "Pd", "Ga", "Ga", "Pd", "Ga", "Ga", "Ga", "Ga", "Ga", "Ga", "Ga", "Ga", "Pd", "Ga", "Ga", "Pd", "Ga", "Ga"], "cartesian_positions_angstrom": [[-2.062, 2.58, -17.008], [-4.159, 6.329, -17.106], [-1.551, 6.834, -16.825], [-4.489, 3.198, -16.98], [-0.12, 4.618, -16.064], [-0.055, 1.412, -15.677], [-3.163, 4.612, -15.4], [1.439, 6.043, -14.479], [1.472, 3.296, -14.465], [-1.442, 3.115, -14.4], [-1.446, 6.098, -14.315], [-1.585, 8.594, -14.409], [-2.991, 3.074, -12.559], [-3.123, 6.184, -12.585], [0.038, 3.102, -12.538], [2.981, 6.142, -12.508], [0.023, 6.177, -12.455], [-3.089, 4.627, -11.486], [0.006, 1.548, -11.459], [-3.071, 1.568, -11.422], [0.001, 4.62, -11.414], [-3.089, 7.689, -11.432], [-4.612, 4.616, -10.367], [-1.544, 7.708, -10.349], [-1.552, 4.626, -10.358], [-1.53, 1.553, -10.343], [1.539, 4.618, -10.331], [-1.545, 6.163, -9.27], [-4.619, 3.088, -9.267], [-1.54, 3.09, -9.265], [-4.617, 6.15, -9.265], [1.543, 6.166, -9.26], [-3.079, 6.157, -8.168], [-0.003, 6.161, -8.171], [-6.155, 3.084, -8.166], [-3.08, 3.082, -8.169], [0.001, 3.081, -8.169], [-3.079, 7.698, -7.084], [0.002, 4.621, -7.084], [-3.08, 1.542, -7.084], [-3.077, 4.619, -7.081], [-0.001, 1.544, -7.081], [1.54, 4.62, -5.99], [-1.54, 7.697, -5.99], [-1.537, 4.619, -5.99], [-1.54, 1.54, -5.99], [-4.617, 4.619, -5.989], [-4.618, 3.079, -4.903], [1.539, 3.079, -4.903], [1.539, 6.158, -4.903], [-1.54, 3.079, -4.903], [-1.54, 6.158, -4.903], [0.0, 6.157, -3.81], [-3.079, 3.079, -3.81], [-3.079, 6.157, -3.81], [0.0, 0.0, -3.81], [0.0, 3.079, -3.81], [-3.079, 1.539, -2.721], [-3.079, 4.618, -2.721], [-3.079, 7.696, -2.721], [0.0, 1.539, -2.721], [0.0, 4.618, -2.721], [1.539, 4.618, -1.633], [-1.539, 1.539, -1.633], [-1.539, 4.618, -1.633], [-1.539, 7.696, -1.633], [-4.618, 4.618, -1.633], [1.539, 6.157, -0.544], [-1.539, 3.079, -0.544], [-1.539, 6.157, -0.544], [-4.618, 3.079, -0.544], [1.539, 3.079, -0.544], [-3.079, 6.157, 0.544], [0.0, 0.0, 0.544], [0.0, 3.079, 0.544], [0.0, 6.157, 0.544], [-3.079, 3.079, 0.544], [-3.079, 7.696, 1.633], [0.0, 1.539, 1.633], [0.0, 4.618, 1.633], [-3.079, 1.539, 1.633], [-3.079, 4.618, 1.633], [-1.539, 4.618, 2.721], [-1.539, 7.696, 2.721], [-4.618, 4.618, 2.721], [1.539, 4.618, 2.721], [-1.539, 1.539, 2.721], [-1.539, 6.157, 3.81], [-4.618, 3.079, 3.81], [1.539, 3.079, 3.81], [1.539, 6.157, 3.81], [-1.539, 3.079, 3.81], [-0.002, 3.076, 4.896], [0.0, 6.159, 4.897], [-3.079, 3.074, 4.902], [-3.078, 6.156, 4.894], [0.002, -0.001, 4.898], [0.005, 4.618, 5.986], [-3.058, 7.692, 5.988], [-3.09, 4.619, 5.992], [-0.013, 1.539, 5.995], [0.001, 7.69, 6.005], [-1.542, 4.627, 7.061], [1.56, 4.613, 7.057], [-4.639, 4.616, 7.08], [-1.545, 1.522, 7.098], [-1.529, 7.693, 7.101], [-1.572, 3.079, 8.148], [-4.602, 6.163, 8.153], [1.571, 6.127, 8.176], [-4.642, 3.086, 8.187], [-1.52, 6.151, 8.192], [-0.022, 3.3, 9.161], [-3.097, 3.29, 9.225], [-3.069, 6.085, 9.27], [0.042, 5.895, 9.258], [-3.083, 9.097, 9.333], [0.213, 1.687, 11.036], [-3.615, 1.898, 11.162], [-2.988, 7.508, 11.156], [-3.188, 4.629, 11.22], [-0.667, 4.423, 11.366], [1.175, 6.302, 11.457], [1.314, 3.443, 12.643], [-2.26, 5.9, 13.32], [2.864, 6.186, 13.301], [-3.885, 3.614, 13.504], [0.056, 7.084, 13.598], [-0.565, 4.839, 15.258], [0.35, 2.359, 14.896], [1.697, 6.676, 15.642], [-3.76, 7.39, 15.246], [-2.9, 2.516, 15.744], [-3.258, 5.021, 15.851], [-5.219, 3.349, 16.763], [-1.506, 6.786, 16.871], [-4.627, 5.869, 17.971], [0.867, 5.33, 17.776], [-1.098, 1.941, 17.894], [-2.178, 4.272, 18.154], [-5.158, 3.229, 19.293], [-1.201, 6.635, 19.422], [-3.427, 4.903, 20.372], [-3.06, 2.406, 20.935], [-3.68, 7.438, 20.192], [1.379, 6.619, 19.955], [-0.322, 4.764, 21.074], [0.029, 2.302, 20.623]]}, "structure_relaxed_in_r2scan": {"lattice_angstrom": [[3.079, 6.157, 0.0], [-6.157, 3.079, 0.0], [0.017, 3.317, 39.839]], "species": ["Ga", "Ga", "Ga", "Pd", "Ga", "Ga", "Ga", "Ga", "Pd", "Pd", "Pd", "Ga", "Si", "Si", "Si", "Si", "Si", "C", "C", "C", "C", "C", "Si", "Si", "Si", "Si", "Si", "C", "C", "C", "C", "C", "Si", "Si", "Si", "Si", "Si", "C", "C", "C", "C", "C", "Si", "Si", "Si", "Si", "Si", "C", "C", "C", "C", "C", "Si", "Si", "Si", "Si", "Si", "C", "C", "C", "C", "C", "Si", "Si", "Si", "Si", "Si", "C", "C", "C", "C", "C", "Si", "Si", "Si", "Si", "Si", "C", "C", "C", "C", "C", "Si", "Si", "Si", "Si", "Si", "C", "C", "C", "C", "C", "Si", "Si", "Si", "Si", "Si", "C", "C", "C", "C", "C", "Si", "Si", "Si", "Si", "Si", "C", "C", "C", "C", "C", "Si", "Si", "Si", "Si", "Si", "Ga", "Ga", "Pd", "Pd", "Ga", "Pd", "Ga", "Ga", "Ga", "Ga", "Ga", "Ga", "Ga", "Pd", "Ga", "Ga", "Pd", "Ga", "Ga", "Ga", "Ga", "Ga", "Ga", "Ga", "Ga", "Pd", "Ga", "Ga", "Pd", "Ga", "Ga"], "cartesian_positions_angstrom": [[-2.002, 2.713, -17.065], [-4.144, 6.409, -17.163], [-1.587, 6.802, -16.849], [-4.509, 3.135, -17.0], [-0.079, 4.654, -16.028], [-0.083, 1.382, -15.734], [-3.199, 4.584, -15.4], [1.401, 6.062, -14.421], [1.494, 3.28, -14.451], [-1.465, 3.054, -14.41], [-1.472, 6.1, -14.317], [-1.592, 8.593, -14.403], [-2.954, 3.067, -12.546], [-3.116, 6.174, -12.572], [0.008, 3.091, -12.548], [2.997, 6.134, -12.498], [-0.029, 6.167, -12.442], [-3.089, 4.62, -11.472], [0.012, 1.538, -11.452], [-3.074, 1.559, -11.407], [0.005, 4.607, -11.407], [-3.09, 7.683, -11.422], [-4.612, 4.609, -10.36], [-1.545, 7.706, -10.34], [-1.548, 4.618, -10.354], [-1.529, 1.542, -10.339], [1.537, 4.61, -10.328], [-1.543, 6.157, -9.259], [-4.62, 3.082, -9.253], [-1.539, 3.082, -9.254], [-4.617, 6.145, -9.254], [1.544, 6.158, -9.25], [-3.079, 6.154, -8.165], [-0.001, 6.158, -8.167], [-6.156, 3.081, -8.161], [-3.079, 3.078, -8.165], [0.001, 3.078, -8.165], [-3.079, 7.695, -7.076], [0.001, 4.618, -7.077], [-3.08, 1.539, -7.077], [-3.078, 4.617, -7.075], [-0.001, 1.541, -7.074], [1.54, 4.618, -5.987], [-1.54, 7.696, -5.988], [-1.538, 4.618, -5.988], [-1.54, 1.54, -5.987], [-4.618, 4.618, -5.987], [-4.618, 3.078, -4.898], [1.54, 3.079, -4.898], [1.539, 6.157, -4.898], [-1.539, 3.079, -4.898], [-1.539, 6.157, -4.898], [0.0, 6.157, -3.81], [-3.079, 3.079, -3.81], [-3.079, 6.157, -3.81], [0.0, 0.0, -3.81], [0.0, 3.079, -3.81], [-3.079, 1.539, -2.721], [-3.079, 4.618, -2.721], [-3.079, 7.696, -2.721], [0.0, 1.539, -2.721], [0.0, 4.618, -2.721], [1.539, 4.618, -1.633], [-1.539, 1.539, -1.633], [-1.539, 4.618, -1.633], [-1.539, 7.696, -1.633], [-4.618, 4.618, -1.633], [1.539, 6.157, -0.544], [-1.539, 3.079, -0.544], [-1.539, 6.157, -0.544], [-4.618, 3.079, -0.544], [1.539, 3.079, -0.544], [-3.079, 6.157, 0.544], [0.0, 0.0, 0.544], [0.0, 3.079, 0.544], [0.0, 6.157, 0.544], [-3.079, 3.079, 0.544], [-3.079, 7.696, 1.633], [0.0, 1.539, 1.633], [0.0, 4.618, 1.633], [-3.079, 1.539, 1.633], [-3.079, 4.618, 1.633], [-1.539, 4.618, 2.721], [-1.539, 7.696, 2.721], [-4.618, 4.618, 2.721], [1.539, 4.618, 2.721], [-1.539, 1.539, 2.721], [-1.539, 6.157, 3.81], [-4.618, 3.079, 3.81], [1.539, 3.079, 3.81], [1.539, 6.157, 3.81], [-1.539, 3.079, 3.81], [-0.002, 3.079, 4.892], [0.0, 6.158, 4.892], [-3.079, 3.076, 4.898], [-3.078, 6.157, 4.888], [0.003, 0.001, 4.893], [0.004, 4.618, 5.976], [-3.057, 7.694, 5.971], [-3.091, 4.621, 5.978], [-0.012, 1.543, 5.982], [0.003, 7.689, 5.988], [-1.547, 4.627, 7.047], [1.567, 4.618, 7.04], [-4.64, 4.621, 7.066], [-1.544, 1.526, 7.083], [-1.525, 7.693, 7.084], [-1.572, 3.081, 8.133], [-4.596, 6.173, 8.134], [1.573, 6.131, 8.151], [-4.64, 3.085, 8.152], [-1.523, 6.152, 8.17], [-0.018, 3.308, 9.138], [-3.104, 3.266, 9.203], [-3.064, 6.096, 9.254], [0.042, 5.908, 9.228], [-3.074, 9.115, 9.3], [0.203, 1.679, 11.002], [-3.625, 1.912, 11.158], [-3.037, 7.502, 11.124], [-3.194, 4.623, 11.183], [-0.66, 4.424, 11.361], [1.129, 6.295, 11.432], [1.285, 3.319, 12.673], [-2.281, 5.81, 13.33], [2.773, 6.366, 13.332], [-3.926, 3.462, 13.396], [0.002, 7.036, 13.576], [-0.59, 4.807, 15.505], [0.334, 2.414, 15.025], [1.609, 6.703, 15.683], [-3.828, 7.406, 15.328], [-2.987, 2.545, 15.694], [-3.208, 5.076, 15.972], [-5.246, 3.399, 16.899], [-1.483, 6.837, 17.053], [-4.701, 5.979, 18.067], [1.183, 5.469, 17.954], [-1.15, 1.967, 18.109], [-2.497, 4.165, 18.304], [-5.131, 3.145, 19.46], [-1.179, 6.592, 19.59], [-3.382, 4.897, 20.546], [-3.091, 2.344, 21.242], [-3.556, 7.451, 20.642], [1.414, 6.595, 20.22], [-0.313, 4.729, 21.307], [0.114, 2.318, 20.73]]}}], "notes_on_the_results": {"notes": ["the search could add or remove atoms at the chemical potentials given, as if from a reservoir, and the interface energy includes what that gained; had the two crystals been their only source, with pure elements left over, the same cells would give 1.80 J/m², or less if those elements reacted in turn"]}, "run_times": ["structure search with the learned potential PET-MAD, 4 runs (108 to 148 atoms): 508 to 695 s each on 16 vCPUs (AMD EPYC, Intel Xeon).", "r²SCAN relaxation in our DFT code, 3 runs (108 to 148 atoms): 50 to 145 s each on 16 vCPUs (AMD EPYC).", "r²SCAN single point in our DFT code (147 atoms): 425 s on 16 vCPUs (AMD EPYC).", "r²SCAN single point in our DFT code, 2 runs (108 to 148 atoms): 71 to 186 s each on 16 vCPUs (AMD EPYC, Intel Xeon)."]}